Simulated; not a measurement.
{"formula": "VIrSi", "space_group": "Pnma", "property": "magnetic moments under pressure", "method": {"name": "r²SCAN, from cells of slightly less and more volume with the shape and atoms relaxed, at 0 K", "program": "dft", "known_error": "In our tests of r²SCAN on three strongly magnetic metals, the net moment's fall with pressure was within 12% of the measured one in two of them, but three times too small in YFe₂, and in 29 crystals whose d ln m/d ln V was 1 or more, another meta-GGA found no magnetic order in half, and typically differed by a factor of two in the rest."}, "notes": ["r²SCAN can give V, Cr or Mn moments that are too large, or that the real metal lacks, and may then make it far too soft. In one test, on ten metals in which a third or more of the atoms were of those elements and had at least 1 μB, three bulk moduli were 24 to 43% below the measured ones, and the rest within 18%.", "The values leave out spin–orbit coupling.", "The remaining notes are on the crystal's structure and ground state.", "r²SCAN can give a metal moments that are too large, or that the real one lacks, and can choose the wrong order.", "r²SCAN's large moments on V made several metals' volumes over 5% too large in our tests."], "values": {"log_moment_slope_with_log_volume": 1.35, "hydrostatic_bulk_modulus_GPa": 206}, "structure": {"cell": {"a": 6.127, "b": 3.899, "c": 7.054}, "sites": [["V", "4c", 0.0242, 0.25, 0.177], ["Ir", "4c", 0.1592, 0.25, 0.5554], ["Si", "4c", 0.2732, 0.25, 0.8729]], "relaxed_in": "r²SCAN", "starting_structure": "a calculated one from the Open Quantum Materials Database"}, "ground_state": {"method": "r²SCAN", "program": "dft", "energy_above_hull_meV_per_atom": 0, "magnetic_order": "antiferromagnetic"}, "notes_on_the_results": {"notes": ["With 2% less and more volume (steps of 0.02 in ln V), and the shape and atoms relaxed, in the same magnetic order, the pressure changes by +4.30 and −3.93 GPa, which is a bulk modulus of 206 GPa. Each 1% of volume changes a by 0.49%, b by 0.30% and c by 0.21%.", "The integral of the spin density's size, which is 0.78 μB per atom, changes by −2.74% when squeezed and by +2.67% when stretched, so d ln m/d ln V is 1.35."]}, "run_times": {"this_property": ["r²SCAN relaxation in a fixed cell, 6 runs (12 atoms, 540 k-points, spin-polarised): from 27 s (2 steps) to 93 s (4 steps) on 16 vCPUs (AMD EPYC), summing to 5.0 min."]}}